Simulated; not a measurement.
{"formula": "Mn3Pd7Cu2", "space_group": "Fmmm", "property": "plasma frequency and Fermi velocity", "method": {"name": "r²SCAN", "program": "The DFT code and BoltzTraP2 26.3.1", "known_error": "In our tests on 28 metals, its plasma frequencies missed the measured ones by 13% in the median and were mostly too high, most of all in the magnets Fe and FeSn, at 1.7 and 2.6 times the measured."}, "notes": ["BoltzTraP2 interpolated the bands from 7262 irreducible k-points. The sums over the Fermi surface are at 300 K, without spin–orbit coupling, averaged over magnetic domains. The plasma frequency is Drude's, unscreened. All electrons are taken to have one mean free path λ, which isn't calculated. Correlations that make electrons heavier are left out.", "These are the figures of the magnetic order that is given, and can change much with that order.", "The remaining notes are on the crystal's structure and ground state.", "A non-collinear magnetic order, of which none was calculated, may be lower.", "r²SCAN can give a metal moments that are too large, or that the real one lacks, and can choose the wrong order."], "structure": {"cell": {"a": 5.657, "b": 7.151, "c": 17.047}, "sites": [["Mn", "4a", 0, 0, 0], ["Mn", "8i", 0, 0, 0.3329], ["Pd", "4b", 0, 0, 0.5], ["Pd", "8f", 0.25, 0.25, 0.25], ["Pd", "16j", 0.25, 0.25, 0.0865], ["Cu", "8i", 0, 0, 0.1676]], "relaxed_in": "r²SCAN", "starting_structure": "a calculated one from the Alexandria database"}, "values": {"plasma_frequency_eV": 4.22, "rms_fermi_velocity_1e5_m_per_s": 5.36, "resistivity_times_mean_free_path_1e-16_ohm_m2": 15.6, "lowest_plasma_frequency_eV": 3.93, "highest_plasma_frequency_eV": 4.61, "resistivity_times_mean_free_path_along_best_axis_1e-16_ohm_m2": 13.4, "resistivity_times_mean_free_path_along_worst_axis_1e-16_ohm_m2": 17.9}, "ground_state": {"method": "r²SCAN", "program": "dft", "energy_above_hull_meV_per_atom": 31, "magnetic_order": "antiferromagnetic"}, "notes_on_the_results": {"notes": ["The plasma frequency is 4.61 eV along b, 4.08 along a and 3.93 along c, with a root mean square of 4.22. On their own k-mesh, these sums have 0.34 states per eV and atom at the Fermi level.", "The resistivity times λ is 13.4 × 10⁻¹⁶ Ω m² along b, 16.3 along a and 17.9 along c, with a harmonic mean of 15.6."]}, "run_times": {"this_property": ["r²SCAN single point with band energies, 64 runs (24 atoms, 324 k-points, spin-polarised): from 2.4 min (bands at 207 k-points) to 4.7 min (bands at 194 k-points) on 16 vCPUs, summing to 3.4 h.", "BoltzTraP2, band interpolation and Boltzmann transport, 4 runs (24 atoms, 20 bands): from 7 s (126 irreducible k-points) to 36 s (2,522 irreducible k-points) on 4 vCPUs (AMD EPYC), summing to 61 s.", "BoltzTraP2, band interpolation and Boltzmann transport (24 atoms, 20 bands, 7,262 irreducible k-points): 2.3 min on 32 vCPUs (Intel Xeon).", "Together these used 56 vCPU-hours."]}}